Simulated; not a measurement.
{"formula": "Y3Zn11", "space_group": "Immm", "property": "phonon spectrum", "method": {"name": "harmonic phonons by finite displacements in r²SCAN", "program": "The DFT code for the forces and phonopy 4.13 for the interpolation, with our own scripts for the force constants and sums", "known_error": "In our tests on crystals that r²SCAN makes metals without moments, the entropy at 298 K was typically 2% from the measured one and at worst 13% too low (13 crystals), the highest optical frequency at Γ, without any longitudinal shift, typically 4% and at worst 14% (14), and the zone's boundary wasn't tested."}, "notes": ["The force constants are from frozen waves at 10 distinct wavevectors, on a superlattice that is at least 17 Å across.", "The k-mesh stands for a supercell 36 Å across, and not the 48 or more that we aim at in a metal, to keep within our limits on one calculation's memory and time.", "The electrons are smeared by 0.15 eV, which weakens any anomaly that comes from the Fermi surface.", "The sums over the modes are given whether or not the crystal survives to each temperature, and leave out anharmonicity, thermal expansion and the electrons' part.", "The k-points can move a metal's low modes far: in our tests a denser mesh raised one by half in one metal, and made a large imaginary one real in another.", "An instability that the Fermi surface causes between the calculated wavevectors could be missed, as could a weak one to a uniform strain.", "The Debye temperature is that of a Debye spectrum with the same mean frequency, and can lie far from the usual one, which rests on the sound waves.", "The dispersion's lines are in the reciprocal axes of the conventional cell, and run from Γ up to the wave that doubles the primitive cell. A point with * is interpolated, which is least sure for the lowest branches, and can make a real mode imaginary.", "Wavevectors q are in the reciprocal axes of the conventional cell."], "structure": {"cell": {"a": 4.33, "b": 8.804, "c": 12.794}, "sites": [["Y", "2a", 0, 0, 0], ["Y", "4i", 0, 0, 0.2936], ["Zn", "2d", 0.5, 0, 0.5], ["Zn", "4h", 0, 0.1829, 0.5], ["Zn", "8l", 0, 0.2815, 0.139], ["Zn", "8l", 0, 0.3598, 0.3428]], "relaxed_in": "r²SCAN", "starting_structure": "a calculated one from the Materials Project"}, "values": {"has_imaginary_modes": false, "highest_frequency_cm-1": 240, "optical_frequencies_at_gamma_cm-1": [43, 66, 66, 83, 90, 90, 93, 96, 98, 102, 102, 105, 106, 118, 123, 124, 135, 135, 139, 141, 143, 145, 155, 158, 161, 162, 165, 166, 173, 175, 180, 183, 192, 209, 212, 214, 220, 222, 224], "frequencies_at_zone_boundary_cm-1": {"q = (0, 1/2, 1/2)": [36, 49, 55, 60, 68, 76, 77, 88, 88, 92, 94, 95, 101, 104, 108, 109, 110, 120, 124, 128, 129, 137, 141, 144, 148, 151, 156, 157, 160, 161, 169, 173, 177, 179, 184, 196, 211, 211, 220, 221, 221, 226], "q = (0, 0, 1)": [50, 52, 59, 64, 77, 78, 80, 93, 93, 95, 95, 96, 103, 105, 106, 110, 117, 124, 125, 126, 131, 133, 139, 143, 145, 145, 146, 151, 154, 166, 173, 175, 179, 181, 185, 198, 210, 210, 211, 219, 227, 228], "q = (1/2, 0, 1/2)": [51, 53, 75, 83, 86, 87, 92, 94, 95, 97, 98, 101, 104, 108, 112, 115, 120, 120, 124, 127, 129, 136, 136, 146, 150, 152, 155, 157, 164, 165, 169, 170, 171, 176, 181, 190, 193, 198, 205, 214, 230, 238], "q = (1/2, 1/2, 0)": [64, 69, 71, 72, 81, 85, 96, 97, 98, 98, 102, 103, 105, 109, 112, 114, 116, 121, 124, 132, 134, 138, 138, 147, 147, 149, 154, 158, 161, 165, 167, 175, 178, 179, 189, 189, 192, 192, 199, 209, 234, 240]}, "dispersion_cm-1": {"(ζ, 0, 0)": {"ζ = 0": [0, 0, 0, 43, 66, 66, 83, 90, 90, 93, 96, 98, 101, 102, 105, 106, 118, 123, 125, 135, 135, 139, 141, 143, 145, 155, 158, 161, 162, 165, 166, 173, 175, 180, 183, 192, 209, 212, 214, 220, 222, 224], "ζ = 1/2*": [54, 60, 63, 85, 86, 89, 92, 94, 94, 96, 100, 100, 103, 107, 114, 116, 118, 122, 125, 125, 133, 133, 138, 140, 154, 154, 155, 157, 162, 165, 168, 169, 173, 176, 182, 189, 193, 198, 205, 214, 231, 237], "ζ = 1": [50, 52, 59, 64, 77, 78, 80, 93, 93, 95, 95, 96, 103, 105, 106, 110, 117, 124, 125, 126, 131, 133, 139, 143, 145, 145, 146, 151, 154, 166, 173, 175, 179, 181, 185, 198, 210, 210, 211, 219, 227, 228]}, "(0, ζ, 0)": {"ζ = 0": [0, 0, 0, 43, 66, 66, 83, 90, 90, 93, 96, 98, 101, 102, 105, 106, 118, 123, 125, 135, 135, 139, 141, 143, 145, 155, 158, 161, 162, 165, 166, 173, 175, 180, 183, 192, 209, 212, 214, 220, 222, 224], "ζ = 1/2*": [49, 52, 55, 61, 66, 73, 74, 80, 87, 89, 94, 95, 103, 104, 109, 111, 119, 119, 126, 129, 133, 136, 141, 143, 144, 144, 155, 156, 159, 166, 171, 173, 179, 179, 181, 196, 210, 212, 220, 220, 221, 226], "ζ = 1": [50, 52, 59, 64, 77, 78, 80, 93, 93, 95, 95, 96, 103, 105, 106, 110, 117, 124, 125, 126, 131, 133, 139, 143, 145, 145, 146, 151, 154, 166, 173, 175, 179, 181, 185, 198, 210, 210, 211, 219, 227, 228]}, "(0, 0, ζ)": {"ζ = 0": [0, 0, 0, 43, 66, 66, 83, 90, 90, 93, 96, 98, 101, 102, 105, 106, 118, 123, 125, 135, 135, 139, 141, 143, 145, 155, 158, 161, 162, 165, 166, 173, 175, 180, 183, 192, 209, 212, 214, 220, 222, 224], "ζ = 1/2*": [30, 39, 46, 59, 66, 76, 82, 84, 88, 91, 94, 96, 101, 106, 109, 111, 121, 123, 125, 126, 136, 137, 142, 144, 147, 147, 152, 155, 157, 164, 170, 175, 177, 181, 183, 196, 209, 211, 212, 219, 225, 226], "ζ = 1": [50, 52, 59, 64, 77, 78, 80, 93, 93, 95, 95, 96, 103, 105, 106, 110, 117, 124, 125, 126, 131, 133, 139, 143, 145, 145, 146, 151, 154, 166, 173, 175, 179, 181, 185, 198, 210, 210, 211, 219, 227, 228]}}, "density_of_states": {"bin_width_cm-1": 20, "percent_of_modes": [0, 1, 4, 7, 13, 15, 14, 14, 12, 8, 8, 5, 0]}, "mean_frequency_cm-1": 136, "mean_frequency_by_element_cm-1": {"Y": 131, "Zn": 138}, "debye_temperature_of_the_mean_frequency_K": 262, "widest_gap_cm-1": 0, "zero_point_energy_meV_per_atom": 25.4, "vibrational_free_energy_meV_per_atom": {"50 K": 25, "100 K": 20, "200 K": -2, "298 K": -36, "600 K": -184, "1000 K": -439}, "vibrational_entropy_J_per_K_mol_atoms": {"50 K": 4.3, "100 K": 13.8, "200 K": 28.3, "298 K": 37.7, "600 K": 54.7, "1000 K": 67.4}, "isochoric_heat_capacity_J_per_K_mol_atoms": {"50 K": 9.1, "100 K": 18.1, "200 K": 22.9, "298 K": 24.0, "600 K": 24.7, "1000 K": 24.9}, "isochoric_specific_heat_at_298_K_J_per_g_K": 0.34, "mean_on_site_force_constant_N_per_m": {"Y": 98, "Zn": 83}, "rms_displacement_along_one_axis_at_298_K_Å": {"Y": 0.088, "Zn": 0.101}, "rms_displacement_along_one_axis_at_0_K_Å": {"Y": 0.041, "Zn": 0.047}, "rms_displacement_by_axis_at_298_K_Å": {"Y": {"a": 0.087, "b": 0.095, "c": 0.081}, "Zn": {"a": 0.095, "b": 0.1, "c": 0.107}}}, "ground_state": {"method": "r²SCAN", "program": "dft", "energy_above_hull_meV_per_atom": 0, "magnetic_order": "none"}, "notes_on_the_results": {"notes": ["The zone's boundary is listed only where a wave doubles the cell. The softest mode there has 62% of its kinetic energy on Zn and 38% on Y. Y moves furthest.", "The spectrum has no gap wider than 6 cm⁻¹."]}, "run_times": {"this_property": ["r²SCAN single point (14 atoms, 192 k-points): 57 s on 4 vCPUs (Intel Xeon).", "r²SCAN single point, 117 runs: from 17 s (14 atoms, 192 k-points) to 6.9 min (84 atoms, 32 k-points) on 16 vCPUs, summing to 3.8 h.", "phonopy, phonon spectrum and thermal properties from given force constants (14 atoms): 2 s on 4 vCPUs (AMD EPYC).", "phonopy, phonon density of states from given force constants (14 atoms): 2 s on 4 vCPUs (AMD EPYC).", "phonopy, phonon dispersion from given force constants (14 atoms): 1 s on 4 vCPUs (AMD EPYC).", "Together these used 62 vCPU-hours."]}}